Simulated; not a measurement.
{"formula": "Ag3Ge4Te8", "space_group": "C2/m", "property": "electric field gradients and quadrupole couplings", "method": {"name": "r²SCAN+rVV10", "program": "dft", "known_error": "In our tests on 74 crystals, 83 quadrupole couplings of various elements lay typically 10% from the measured ones, and within 25% four times in five, though small ones can be far off."}, "notes": ["The gradients are for atoms at rest. Vzz is the tensor's principal value of largest size. A coupling is the size of eQVzz/h, for the isotope's tabulated quadrupole moment Q (Stone, IAEA, INDC(NDS)-0833, 2021). A site's number counts its element's sites in the structure's order.", "Spin–orbit coupling is left out, which can move the gradients at and beside Te. In our tests it moved some heavy elements' by next to nothing, and Bi's in Bi₂Se₃ by over half."], "caution": "Some of these results are doubtful; see the notes after them.", "structure": {"cell": {"a": 11.543, "b": 11.656, "c": 8.096, "beta": 134.5}, "sites": [["Ag", "2a", 0, 0, 0], ["Ag", "4f", 0.25, 0.25, 0.5], ["Ge", "2b", 0, 0.5, 0], ["Ge", "2d", 0, 0.5, 0.5], ["Ge", "4e", 0.25, 0.25, 0], ["Te", "4g", 0, 0.2521, 0], ["Te", "4h", 0, 0.2528, 0.5], ["Te", "4i", 0.2477, 0, -0.004], ["Te", "4i", 0.2548, 0, 0.5019]], "relaxed_in": "r²SCAN+rVV10", "starting_structure": "a calculated one from the Alexandria database"}, "values": {"sites": {"Ag1": {"Vzz_1e21_V_per_m2": null}, "Ag2": {"Vzz_1e21_V_per_m2": null}, "Ge1": {"Vzz_1e21_V_per_m2": -1.36, "asymmetry": 0.34, "Vzz_axis": "at 29° to its shortest bond (to Te)", "isotope": "73Ge", "quadrupole_coupling_size_MHz": 6.47, "highest_NQR_line_MHz": 1.07}, "Ge2": {"Vzz_1e21_V_per_m2": -2.15, "asymmetry": 0.62, "Vzz_axis": "along a (towards a neighbouring Te)", "isotope": "73Ge", "quadrupole_coupling_size_MHz": 10.2, "highest_NQR_line_MHz": 1.64}, "Ge3": {"Vzz_1e21_V_per_m2": 1.11, "asymmetry": 0.7, "Vzz_axis": "at 67° to its shortest bond (to Te)", "isotope": "73Ge", "quadrupole_coupling_size_MHz": 5.28, "highest_NQR_line_MHz": 0.844}, "Te1": {"Vzz_1e21_V_per_m2": 11.8, "asymmetry": 0.0}, "Te2": {"Vzz_1e21_V_per_m2": -12.8, "asymmetry": 0.91}, "Te3": {"Vzz_1e21_V_per_m2": -12.9, "asymmetry": 0.44}, "Te4": {"Vzz_1e21_V_per_m2": null}}}, "ground_state": {"method": "r²SCAN+rVV10", "program": "dft", "energy_above_hull_meV_per_atom": 52, "magnetic_order": "none"}, "notes_on_the_results": {"notes": ["In 10²¹ V/m², Vzz comes out as −0.22 (asymmetry 0.05) at Ag1, +0.77 (asymmetry 0.36) at Ag2 and +3.75 (asymmetry 0.40) at Te4. That isn't given as a value, since it changes much with the k-points.", "At Ge1, a coarser mesh of k-points changes the gradient by 9%.", "At Ge3, a coarser mesh of k-points changes the gradient by 17%.", "By Löwdin's projections, Ge1's p orbital along the axis of Vzz holds 0.79 electrons, and the two across it 0.77 each on average; Ge2's p orbital along the axis of Vzz holds 0.80 electrons, and the two across it 0.78 each on average; Ge3's p orbital along the axis of Vzz holds 0.76 electrons, and the two across it 0.77 each on average. These counts move charge from anions to cations, so they compare only between sites with like neighbours, and to about 0.03 electron. In our tests an imbalance of under 0.2 electron followed the gradient poorly.", "At Te1, Te2 and Te3, a coarser mesh of k-points may change the gradient by up to a quarter, or by 0.04 × 10²¹ V/m² where it is small.", "Where the asymmetry is near 1, Vzz's sign and axis say little."]}, "run_times": {"this_property": ["r²SCAN+rVV10 single point with electric field gradients, 2 runs (15 atoms): 20 s (6×6×6 k-mesh) and 43 s (8×8×8 k-mesh) on 16 vCPUs (Intel Xeon).", "r²SCAN+rVV10 single point (15 atoms, 6×6×6 k-mesh): 28 s on 16 vCPUs (Intel Xeon).", "Together these used 24 vCPU-minutes."]}}